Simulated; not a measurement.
{"formula": "Pd2Bi2Te", "space_group": "Cmc2_1", "property": "optical response and colour of a metal", "method": {"name": "r²SCAN", "program": "dft", "known_error": "In our tests on 21 metals, its reflectance near 633 nm missed the measured one by 4 percentage points in the median, but by 19 to 28 in copper, TiN and AuAl₂, and in an earlier test by 38 in VN."}, "notes": ["The spectrum is that of independent particles, without local fields or spin–orbit coupling. The free electrons' damping isn't calculated, but taken as 0.1 eV. The transitions between bands are smeared by 0.1 eV, and their lifetimes, which would smooth peaks and dips, are left out.", "A reflectance is a flat surface's at normal incidence, and the colour is that of its mirror reflection in daylight. They and ε are means over polarisations. The film is free-standing and has that mean ε, and the sunlight is AM1.5G. The sphere is far smaller than the wavelength, and a value for a range is a mean over photon energy.", "The lowest plasmon is taken as the first energy at which ε₁ rises through zero with an ε₂ under 2, or under 5 if that zero is sharp. The strongest peak of energy loss can lie far higher. Over 8 eV ε₁ often grazes zero, so the plasmon can be many eV wide, and another zero could have counted. Its energy hasn't been tested against measurement."], "values": {"unscreened_plasma_energy_of_free_electrons_eV": 3.69, "least_unscreened_plasma_energy_over_polarisations_eV": 2.56, "polarisation_of_plasmon_and_onset": "along c", "lowest_plasmon_eV": 15.61, "interband_onset_eV": null, "reflectance_percent": {"450 nm": 60, "550 nm": 63, "633 nm": 65, "650 nm": 65}, "permittivity_at_633_nm": {"ε1": -9.7, "ε2": 26}, "interband_ε2": {"0.5 eV": 91, "0.75 eV": 75, "1 eV": 64, "1.25 eV": 45, "1.5 eV": 32, "2 eV": 25, "3 eV": 13, "5 eV": 6.5}, "plasmonic_quality_−ε1/ε2_at_633_nm": 0.38, "colour_CIELAB": {"L*": 84, "a*": 1, "b*": 3, "C*": 3}, "sunlight_absorbed_by_an_opaque_piece_percent": 34, "daylight_through_a_10_nm_film_percent": 20, "width_of_hyperbolic_range_eV": 0.0, "absorption_of_a_small_sphere_in_water_um2_per_um3": {"400 to 700 nm": 15, "700 to 1350 nm": 3.6}, "mean_interband_ε2_from_800_to_2500_nm": 61}, "structure": {"cell": {"a": 4.283, "b": 20.166, "c": 5.521}, "sites": [["Pd", "4a", 0, 0.1284, 0], ["Pd", "4a", 0, 0.3264, 0.1899], ["Bi", "4a", 0, 0.2716, 0.7041], ["Bi", "4a", 0, 0.4589, 0.4839], ["Te", "4a", 0, 0.107, 0.4916]], "relaxed_in": "r²SCAN", "starting_structure": "a calculated one from the Alexandria database"}, "ground_state": {"method": "r²SCAN", "program": "dft", "energy_above_hull_meV_per_atom": 88, "magnetic_order": "none"}, "notes_on_the_results": {"notes": ["The free electrons' plasma energy is 3.69 eV (4.0 along a, 2.6 along b and 4.3 along c). The plasmon is given for light polarised along c, where the crystal conducts best. That polarisation's ε₁ first rises through zero at 0.45 eV, but with an ε₂ of 135 that is too damped to count as a plasmon. The lowest zero that is sharp, or has little loss, is the plasmon at 15.61 eV.", "For light polarised along c, the ε₂ of the transitions between bands is already over 1 at 0.3 eV, the lowest energy that is looked at, so no onset is given. A clear window, in which it stays under 1 just above the plasmon, is looked for only where the plasmon lies under 5 eV.", "At 633 nm, depending on the polarisation, it reflects 62% along a, 65% along b and 70% along c, a contrast of 8 points.", "The absorption of a small sphere of it in water has no strong, clear peak between 0.5 and 5 eV, but rises to 80 μm² per μm³ by 5 eV. The sphere's plasmon needs ε₁ near −3.5 and a small ε₂.", "From 0.3 eV, the lowest energy that is looked at, to 1.07 eV, ε₁ is negative for one polarisation and positive for another. But to count as hyperbolic it has to be larger in size than ε₂ in both, and no such range is 0.05 eV wide. Within that stretch it comes nearest at 0.90 eV, where ε is −6.5 + 59i along a, 19 + 62i along b and −27 + 88i along c."]}, "run_times": {"this_property": ["r²SCAN single point with independent-particle optics (10 atoms, 280 k-points, 140-point k-mesh for the optics, 172 bands, k·p interpolation between the k-points): 3.0 min on 4 vCPUs (Intel Xeon)."]}}